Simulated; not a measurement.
{"title": "A matched pair for the selective deposition of HfO₂: Hf(NMe₂)₄, with SiMe₂(NMe₂)₂ as the inhibitor, on oxidised Mo and on HfO₂", "precursor": "Hf(NMe₂)₄ [tetrakis(dimethylamido)hafnium]", "inhibitor": "SiMe₂(NMe₂)₂ [bis(dimethylamino)dimethylsilane]", "co-reactant": "H₂O [water]", "series": ["Selective deposition: Hf(NMe₂)₄ [tetrakis(dimethylamido)hafnium], after SiMe₂(NMe₂)₂ [bis(dimethylamino)dimethylsilane], on two surfaces. The first is each member in turn, and the second is amorphous HfO₂ with 6.7 OH per nm²", "Selective deposition: Hf(NMe₂)₄ [tetrakis(dimethylamido)hafnium], after each inhibitor, on two surfaces. The first is amorphous MoO₃ with 4.1 OH per nm² (a model of molybdenum's native oxide), and the second is amorphous HfO₂ with 6.7 OH per nm²"], "method": "Plane-wave PAW DFT, on periodic slabs. Learned potentials quenched any glass and proposed the poses and paths, and r²SCAN+rVV10 refined the lowest, so it gives the structures, bond lengths and charges. The other functionals' energies are single points on those structures, with hybrids only where the slab has a gap. A lower pose or path may exist, and only a few sorts of first reaction were searched. On a layer those were up to three sorts at what is left of the surface, and one attack on the inhibitor.", "known_errors": "Such calculations failed our test of whether they predict a measured selectivity. A kinetic rule, which we fixed beforehand, turned their energies into a call of growth on one surface, on the other, or with no selectivity. It was right for 22 of 50 published cases (44%), where always saying “no selectivity” is right for 25. Of the 25 selective cases it got 6 and had 3 backwards, and it called 9 of the other 25 selective. Where all the functionals agreed it was right for 19 of 38. On 24 further cases it got 11, as does that same guess. This tests the slabs, the energies and that rule together, and says nothing of any one energy's accuracy. The simpler comparisons of rates that are given here weren't tested themselves, and neither they nor the methods' agreement should be read as a forecast of whether or where a film grows. Each surface is one small, ideal patch, which is taken to stay as it is. A rate is that of the most reactive site that was found, however scarce, so a face with few such sites can seem as reactive as one with many. Steps, grain boundaries, dirt, later reactions, the precursor's decomposition in the gas and the growth of nuclei are left out, so a ratio of first steps' rates isn't a film's selectivity. This method's transition states missed our check against measurements: r²SCAN+rVV10 put 18 of 19, mostly of small molecules on silicon and metals, lower against the gas than experiments do, and was off by 0.38 eV on average (76% of their mean size, or 3.7 decades in a rate at 250 °C), and rev-vdW-DF2 by 0.30 eV (59%). A second check judged r²SCAN+rVV10's mean errors by pass marks that we fixed beforehand. Its measurements are mostly of small molecules, and its desorptions mostly of weakly bound ones, near 200 K. The 55 free-energy barriers to desorption from metals were 22% off, mostly too high, which passes, but is no better than guessing one value for all (rev-vdW-DF2 was 30% off, mostly too low, and misses). Without Au and Ag r²SCAN+rVV10's error is 32%, which would miss. The 31 on bare oxides and graphite were 18% off, which passes (rev-vdW-DF2 was 29% off, and misses). The 20 prefactors of desorption were 1.5 decades off, mostly too high, which only just passes, but is no better than guessing one value for all. The 16 free-energy barriers to a first reaction on metals were 26% off, mostly too low, which misses (rev-vdW-DF2 was 26% off, mostly too low, and misses). The 14 free-energy barriers to a layer's decomposition on metals were 51% off, mostly too high, which misses, and is no better than guessing one value for all (rev-vdW-DF2 was 50% off, and misses). The worst was four times too high, in a perfect layer that left its fragments no free site, and 3 more layers gave no value. The 10 chances that a precursor reacts at a collision were 4.2 decades off, too high in 8, which misses, and is no better than guessing one value for all (rev-vdW-DF2 was 4.0 decades off, too high in 8, and misses). About half of those references are our estimates from the dose that saturates a face, whereas the calculation is for its best site. The 12 chances that H₂ or CH₄ reacts at a collision with a metal were 1.6 decades off, too high in 12, which passes (rev-vdW-DF2 was 1.0 decades off, too high in 10, and passes). The 43 full layers' densities were 27% off, which misses. On metals the outcome was right for 42 of 43 molecules that react on heating, and 18 of 27 that leave whole, which misses. Another 5 of its slowest cases hadn't ended. No rate was checked for a precursor of Mo, Ru or Hf, on a native oxide, or for any precursor on a layer.", "definitions": "Energies are electronic ones, in eV, with no zero-point term. A binding energy, a top and a reaction energy count from the surface and the molecule apart, and are negative where they lie lower. A reaction's top is its highest saddle, or what stands in for one, and its products may lie higher still. Its barrier is that top above the whole molecule's bound state, as it's given. No barrier was searched between that state and the gas or a path's start, so the desorption barrier is taken as the binding's size. A reaction's values are those of the site where its path was followed, and its product may lie lower at another. A table of the fastest reaction's rates takes each method's own fastest at each temperature. But on a layer each reaction's way in from the gas was followed too, and gives the top where it's the harder step. A layer's loss counts from the intact layer, with any co-reactant apart. It's that of one of the better-held molecules, so a weaker one may go sooner, and the last ones later. A method that has no value for it is given r²SCAN+rVV10's in the fates. Those and the uptakes are a freshly dosed layer's, before any co-reactant. A star marks what is bound to the surface, and ·H a molecule or ligand that has taken up a hydrogen.", "rates": {"about": "Rates are by transition-state theory, from each named method's energies on r²SCAN+rVV10's structures, with a value for each temperature. The spread is the range of the methods' logarithms. rev-vdW-DF2 and optB88-vdW are close kin, so their agreement shows little. Gases are ideal, with their translation, rigid rotation, symmetry number and spin. Calculated vibrations are r²SCAN+rVV10's harmonic ones, of the whole molecule and of the surface's light atoms that it engages. A small imaginary one counts as real, and any under 50 cm⁻¹ is raised to that. Estimated vibrations come from a rule of ours, which turns a gas's rigid motions into soft vibrations and is fitted to calculated ones, so their prefactors are only typical ones. On 919 calculated states, most of them outside that fit, it misses the free energy's thermal part by 12% on average (about 13-fold in a rate at 280 °C), and by far more with bulky ligands, so it's shifted to match a like calculated state where there is one. For a bulky precursor that is bonded or reacting on an insulator's layer, that shift instead comes from fits of ours to how tightly its structure is held, made on about 4,000 calculated states. With each face left out in turn, they miss those states' thermal part by 5% on average (about threefold in a rate at 250 °C). They're less sure in the most crowded states, and at a top that is no saddle. Every site is taken to cover 0.2 nm², to match the calculated one, to ignore its neighbours and to trap each molecule that strikes it while it's empty. Desorption follows from that by detailed balance. “At once” marks a constant over kT/h, about 10¹³ s⁻¹, where this theory fails and no spread is given. A reaction's rate is how fast an unreacted site is converted for good, if that were its only reaction. A product can fall back until its by-product leaves, or until a further step uses it up, which is assumed to take a second. Only the time that a site spends unreacted is counted, so a rate can exceed that step's. A reaction with no barrier, whose product lies below the bound molecule, is taken straight from the gas, with no wait as that molecule, so its rate is an upper limit. A layer's group that leaves as a molecule counts as lost only once it's in the gas. The rate includes the wait for a molecule, so it can't exceed the collisions, and methods that all reach that limit may still differ on the barrier. Tunnelling, other conformers and a weakly bound molecule's free gliding are left out, so the spread isn't the whole error. These are single steps on an ideal face, and not rates of growth.", "celsius": [150, 250, 350], "pressures_Pa": {"precursor": 10, "inhibitor": 100, "co-reactant": 100}}, "surfaces": {"oxidised Mo": {"is": "amorphous MoO₃ with 4.1 OH per nm² (a model of molybdenum's native oxide)", "note": "This is one patch of 1.5 nm² of one glass, whose sites differ from each other and from other patches'. It has a hollow about 5 Å deep. All of its Mo is Mo(VI), where a real native oxide has lower oxides and the metal beneath it, which can take or give electrons.", "slab's_band_edges_from_the_vacuum_eV": {"r²SCAN+rVV10": {"highest_filled": -8.36, "lowest_empty": -6.07}, "HSE06-D3(BJ)": {"highest_filled": -9.15, "lowest_empty": -5.84}}}, "HfO₂": {"is": "amorphous HfO₂ with 6.7 OH per nm²", "note": "This is one patch of 1.2 nm² of one glass, whose sites differ from each other and from other patches'.", "slab's_band_edges_from_the_vacuum_eV": {"r²SCAN+rVV10": {"highest_filled": -5.69, "lowest_empty": -1.4}, "HSE06-D3(BJ)": {"highest_filled": -6.39, "lowest_empty": -1.07}}}}, "precursor_on_the_clean_surfaces": {"oxidised Mo": {"cell": "1.46 nm², 105 atoms before the gas, 1×1 k-points and 540 eV", "doubts": ["Some of these results are doubtful; see the notes after them."], "whole_molecule": {"held_by": "1 bond between its Hf and the face's O", "shortest_distances_Å": {"its Hf to the face's O": 2.19}, "its_most_stretched_bond": "Hf–N, by 6%", "bader_charge_of_the_bound_molecule_e": 0.98, "binding_energy_eV": {"r²SCAN+rVV10": -2.2, "rev-vdW-DF2": -1.82, "optB88-vdW": -2.25, "HSE06-D3(BJ)": -2.16, "spread": "0.43 eV (20%)"}, "vibrations": "calculated", "desorption": {"log10_rate_constant_per_second": {"r²SCAN+rVV10": [-4.3, 0.5, 3.7], "rev-vdW-DF2": [0.3, 4.1, 6.7], "optB88-vdW": [-4.8, 0.0, 3.3], "HSE06-D3(BJ)": [-3.8, 0.8, 4.0], "spread": [5.1, 4.1, 3.4]}}}, "fastest_reaction_by_r²SCAN+rVV10_at_250_C": {"equation": "O–H* + Hf(NMe₂)₄ → O–Hf(NMe₂)₃* + HNMe₂", "doubts": ["Some of these results are doubtful; see the notes after them."], "sort": "exchange of its NMe₂ with the face's O–H", "the_same_with_the_product_settled_to_a_lower_form_which_the_rates_do_not_use_eV": {"r²SCAN+rVV10": -2.25, "rev-vdW-DF2": -1.8, "optB88-vdW": -2.04, "HSE06-D3(BJ)": -2.1, "spread": "0.45 eV (20%)"}, "desorption_barrier_of_the_by_product_eV": {"r²SCAN+rVV10": 1.45, "rev-vdW-DF2": 1.23, "optB88-vdW": 1.42, "HSE06-D3(BJ)": 1.31, "spread": "0.22 eV (15%)"}, "vibrations": "calculated", "notes_on_the_results": {"doubts": ["No barrier was found on the path to its product, so its rate is an upper limit."]}}, "other_reactions": [{"equation": "Hf(NMe₂)₄ → Hf(NMe₂)₃* + NMe₂*", "doubts": ["Some of these results are doubtful; see the notes after them."], "r²SCAN+rVV10": {"reaction_energy_eV": -3.2}, "notes_on_the_results": {"doubts": ["Its top is a constrained structure, and no saddle.", "On its path the molecule comes near its periodic image, so the values include that contact."]}}], "notes_on_the_results": {"doubts": ["In r²SCAN+rVV10 both the bound molecule and the face have gained spin, so an electron has probably moved between them, and the binding includes that.", "D3's coefficients for Mo switch near these structures, by a step of about 0.17 eV for each such atom, so HSE06-D3(BJ)'s values are less sure."]}}, "HfO₂": {"cell": "1.19 nm², 105 atoms before the gas, 1×1 k-points and 540 eV", "doubts": ["Some of these results are doubtful; see the notes after them."], "whole_molecule": {"held_by": "1 bond between its Hf and the face's O, 1 bond between its N and the face's Hf and 1 hydrogen bond between its N and the face's H", "shortest_distances_Å": {"its Hf to the face's O": 2.13, "its N to the face's Hf": 2.33, "its N to the face's H": 1.88}, "its_most_stretched_bond": "Hf–N, by 11%", "bader_charge_of_the_bound_molecule_e": 0.07, "binding_energy_eV": {"r²SCAN+rVV10": -2.19, "rev-vdW-DF2": -1.83, "optB88-vdW": -2.14, "HSE06-D3(BJ)": -2.18, "ωB97M-V": -2.24, "spread": "0.41 eV (19%)"}, "vibrations": "calculated", "desorption": {"log10_rate_constant_per_second": {"r²SCAN+rVV10": [-2.5, 2.2, 5.5], "rev-vdW-DF2": [1.7, 5.7, 8.3], "optB88-vdW": [-1.9, 2.7, 5.9], "HSE06-D3(BJ)": [-2.4, 2.3, 5.5], "ωB97M-V": [-3.2, 1.7, 5.0], "spread": [4.9, 4.0, 3.3]}}}, "fastest_reaction_by_r²SCAN+rVV10_at_250_C": {"equation": "O–H* + Hf(NMe₂)₄ → O–Hf(NMe₂)₃* + HNMe₂", "doubts": ["Some of these results are doubtful; see the notes after them."], "sort": "exchange of its NMe₂ with the face's O–H", "lengths_at_its_top_Å": {"O–H, parting": 1.1, "H–N, forming": 1.5, "Hf–O, forming": 2.56}, "desorption_barrier_of_the_by_product_eV": {"r²SCAN+rVV10": 1.08, "rev-vdW-DF2": 0.94, "optB88-vdW": 1.08, "HSE06-D3(BJ)": 0.92, "ωB97M-V": 1.17, "spread": "0.25 eV (23%)"}, "vibrations": "calculated and estimated", "notes_on_the_results": {"doubts": ["Another proposed path, which might be lower, came to nothing in DFT."]}}, "other_reactions": [{"equation": "Hf(NMe₂)₄ → HfC₈H₂₄N₄(H)*, with what it took from the face in brackets", "no_result": "DFT followed it, but its top, its product or its rate was unsound, so its values are left out. As calculated it wasn't clearly faster than those that are given, though it might be."}, {"equation": "Hf(NMe₂)₄ → Hf(NMe₂)₃* + NMe₂*", "no_result": "DFT followed it, but its top, its product or its rate was unsound, so its values are left out. As calculated it wasn't clearly faster than those that are given, though it might be."}], "notes_on_the_results": {"doubts": ["The face has rearranged under the bound molecule, in that 1 of its Hf–O bonds parted. The binding includes that, and no barrier to it was searched for."]}}}, "inhibitor_on_the_clean_surfaces": {"oxidised Mo": {"cell": "1.46 nm², 105 atoms before the gas, 1×1 k-points and 540 eV", "doubts": ["Some of these results are doubtful; see the notes after them."], "whole_molecule": {"held_by": "its charge, as an ion, with no bond or hydrogen bond, going by distances", "shortest_distances_Å": {"its H to the face's O": 2.29}, "its_most_stretched_bond": "Si–N, by 3%", "bader_charge_of_the_bound_molecule_e": 0.96, "binding_energy_eV": {"r²SCAN+rVV10": -1.33, "rev-vdW-DF2": -1.08, "optB88-vdW": -1.41, "HSE06-D3(BJ)": -1.41, "spread": "0.33 eV (25%)"}, "vibrations": "calculated", "desorption": {"log10_prefactor_per_second_at_250_C": 17.6, "log10_rate_constant_per_second": {"r²SCAN+rVV10": [3.1, 5.9, 7.8], "rev-vdW-DF2": [6.1, 8.3, 9.8], "optB88-vdW": [2.2, 5.1, 7.1], "HSE06-D3(BJ)": [2.2, 5.2, 7.2], "spread": [3.9, 3.2, 2.7]}}}, "fastest_reaction_by_r²SCAN+rVV10_at_250_C": {"equation": "SiMe₂(NMe₂)₂ → SiC₆H₁₈N₂(H)*, with what it took from the face in brackets", "doubts": ["Some of these results are doubtful; see the notes after them."], "sort": "a reaction in which the face's O–H bond parts", "bader_charge_of_the_gas's_atoms_at_its_end_e": 0.42, "reaction_energy_eV": {"r²SCAN+rVV10": -1.71, "rev-vdW-DF2": -1.62, "optB88-vdW": -1.83, "HSE06-D3(BJ)": -1.71, "ωB97M-V": -1.52, "spread": "0.31 eV (18%)"}, "vibrations": "calculated", "notes_on_the_results": {"doubts": ["No barrier was found on the path to its product. By r²SCAN+rVV10 at 250 °C its product mostly falls back, so its rate rests on the assumed further step, and would be higher if that is quicker."]}}, "other_reactions": [{"equation": "O–H* + SiMe₂(NMe₂)₂ → O–SiMe₂(NMe₂)* + HNMe₂", "notes_on_the_results": {"doubts": ["No path was found."]}}, {"equation": "SiMe₂(NMe₂)₂ → SiMe₂(NMe₂)* + NMe₂*", "r²SCAN+rVV10": {"reaction_energy_eV": -1.52}}], "notes_on_the_results": {"doubts": ["In r²SCAN+rVV10 both the bound molecule and the face have gained spin, so an electron has probably moved between them, and the binding includes that.", "The bound molecule is an ion, with a Bader charge of +1.0 e and no bond to the face.", "D3's coefficients for Mo switch near these structures, by a step of about 0.17 eV for each such atom, so HSE06-D3(BJ)'s values are less sure."]}}, "HfO₂": {"cell": "1.19 nm², 105 atoms before the gas, 1×1 k-points and 540 eV", "whole_molecule": {"held_by": "1 bond between its N and the face's Hf", "shortest_distances_Å": {"its N to the face's Hf": 2.64}, "its_most_stretched_bond": "Si–N, by 5%", "bader_charge_of_the_bound_molecule_e": 0.03, "binding_energy_eV": {"r²SCAN+rVV10": -1.23, "rev-vdW-DF2": -0.95, "optB88-vdW": -1.27, "HSE06-D3(BJ)": -1.35, "ωB97M-V": -1.39, "spread": "0.44 eV (36%)"}, "vibrations": "calculated", "desorption": {"log10_prefactor_per_second_at_250_C": 19.9, "log10_rate_constant_per_second": {"r²SCAN+rVV10": [6.8, 9.3, 11.0], "rev-vdW-DF2": [10.1, 12.0, "at once"], "optB88-vdW": [6.4, 9.0, 10.7], "HSE06-D3(BJ)": [5.3, 8.1, 10.0], "ωB97M-V": [5.0, 7.8, 9.7], "spread": [5.1, 4.2, null]}}}, "fastest_reaction_by_r²SCAN+rVV10_at_250_C": {"equation": "O–H* + SiMe₂(NMe₂)₂ → O–SiMe₂(NMe₂)* + HNMe₂", "sort": "exchange of its NMe₂ with the face's O–H", "lengths_at_its_top_Å": {"O–H, parting": 1.02, "H–N, forming": 1.61, "Si–O, forming": 2.42}, "desorption_barrier_of_the_by_product_eV": {"r²SCAN+rVV10": 0.76, "rev-vdW-DF2": 0.74, "optB88-vdW": 0.87, "HSE06-D3(BJ)": 0.85, "ωB97M-V": 0.75, "spread": "0.13 eV (17%)"}, "vibrations": "calculated", "log10_prefactor_per_second_at_250_C": 11.0}, "other_reactions": [{"equation": "SiMe₂(NMe₂)₂ → SiMe₂(NMe₂)* + NMe₂*", "doubts": ["Some of these results are doubtful; see the notes after them."], "r²SCAN+rVV10": {"reaction_energy_eV": -0.83}, "notes_on_the_results": {"doubts": ["At 250 °C its product mostly falls back.", "Its reaction energy is that of a lower form of the product, to which no way was calculated."]}}]}}, "inhibitor_layers": {"oxidised Mo": {"form": "a layer of SiC₄H₁₂N from SiMe₂(NMe₂)₂, held by Si–O bonds, in place of some of the face's H (SiMe₂(NMe₂)₂ + H* → SiC₄H₁₂N* + C₂H₇N)", "doubts": ["Some of these results are doubtful; see the notes after them."], "molecules_in_the_cell": 3, "molecules_per_nm2": 2.0, "height_Å": 3.6, "bonds_to_the_face": {"Si–O": {"for_each_molecule": 1.0, "mean_Å": 1.69}}, "share_of_the_face_hidden_from_above": 0.78, "widest_opening_from_above_Å": 3.0, "widest_opening_with_one_missing_Å": 5.5, "face's_protons_left_in_the_cell": {"O–H": 3}, "energy_of_adding_the_first_eV": {"r²SCAN+rVV10": -1.38, "rev-vdW-DF2": -1.3, "optB88-vdW": -1.52, "HSE06-D3(BJ)": -1.3, "spread": "0.22 eV (16%)"}, "loss_by_heat": {"equation": "C₄H₁₂NOSi* + H* → C₄H₁₃NOSi", "doubts": ["Some of these results are doubtful; see the notes after them."], "reaction_energy_with_the_by_product_in_the_gas_eV": {"r²SCAN+rVV10": 2.06, "rev-vdW-DF2": 1.9, "optB88-vdW": 2.2, "HSE06-D3(BJ)": 2.02, "spread": "0.30 eV (15%)"}, "vibrations": "calculated", "log10_rate_per_molecule_per_second": {"r²SCAN+rVV10": [-5.4, -1.7, 0.7], "rev-vdW-DF2": [-4.6, -1.2, 1.2], "optB88-vdW": [-6.5, -1.8, 0.9], "HSE06-D3(BJ)": [-7.2, -3.3, -0.6], "spread": [2.6, 2.1, 1.8]}, "notes_on_the_results": {"doubts": ["D3's coefficients for Mo switch near these structures, by a step of about 0.17 eV for each such atom, so HSE06-D3(BJ)'s values are less sure.", "The layer is crowded, in that its weakest molecule gains 0.3 eV less than a lone one in r²SCAN+rVV10. Any one molecule's loss can relieve that, so a fast loss may only thin the layer."]}}, "loss_by_H₂O": {"equation": "C₄H₁₂NSi* + H₂O → C₄H₁₃NOSi + H*", "doubts": ["An estimate of a top's vibrations is raised by 0.18 eV at 500 K, which is the median excess of the calculated ones in like losses.", "Some of these results are doubtful; see the notes after them."], "reaction_energy_with_the_by_product_in_the_gas_eV": {"r²SCAN+rVV10": 0.89, "rev-vdW-DF2": 0.84, "optB88-vdW": 1.09, "HSE06-D3(BJ)": 1.03, "spread": "0.25 eV (28%)"}, "vibrations": "calculated and estimated", "log10_rate_per_molecule_per_second": {"r²SCAN+rVV10": [-2.2, -0.3, 1.0], "rev-vdW-DF2": [-1.6, 0.2, 1.4], "optB88-vdW": [-4.6, -2.3, -0.7], "HSE06-D3(BJ)": [-3.9, -1.7, -0.2], "spread": [3.0, 2.5, 2.1]}, "notes_on_the_results": {"doubts": ["A constrained structure stands in for its transition state, so its rate is rough.", "D3's coefficients for Mo switch near these structures, by a step of about 0.17 eV for each such atom, so HSE06-D3(BJ)'s values are less sure.", "The layer is crowded, in that its weakest molecule gains 0.3 eV less than a lone one in r²SCAN+rVV10. Any one molecule's loss can relieve that, so a fast loss may only thin the layer."]}}, "notes_on_the_results": {"doubts": ["No path was found to this form, so the layer may not form.", "D3's coefficients for Mo switch near these structures, by a step of about 0.17 eV for each such atom, so HSE06-D3(BJ)'s values are less sure."]}}, "HfO₂": {"form": "a layer of SiC₄H₁₂N from SiMe₂(NMe₂)₂, held by Si–O bonds, in place of some of the face's H (SiMe₂(NMe₂)₂ + H* → SiC₄H₁₂N* + C₂H₇N)", "molecules_in_the_cell": 2, "molecules_per_nm2": 1.7, "height_Å": 3.8, "bonds_to_the_face": {"Si–O": {"for_each_molecule": 1.0, "mean_Å": 1.63}}, "hydrogen_bonds": {"the face's O–H to its N": {"for_each_molecule": 1.0, "mean_Å": 1.73}}, "share_of_the_face_hidden_from_above": 0.65, "widest_opening_from_above_Å": 3.9, "widest_opening_with_one_missing_Å": 8.4, "face's_protons_left_in_the_cell": {"O–H": 6}, "energy_of_adding_the_first_eV": {"r²SCAN+rVV10": -1.39, "rev-vdW-DF2": -1.26, "optB88-vdW": -1.4, "HSE06-D3(BJ)": -1.47, "ωB97M-V": -1.35, "spread": "0.21 eV (15%)"}, "loss_by_heat": {"equation": "C₄H₁₂NOSi* + H* → C₄H₁₃NOSi", "note": "In r²SCAN+rVV10 its top is crossed far faster than this, and the rate is set by the escape of what leaves.", "reaction_energy_with_the_by_product_adsorbed_eV": {"r²SCAN+rVV10": 0.96, "rev-vdW-DF2": 1.02, "optB88-vdW": 0.99, "HSE06-D3(BJ)": 0.99, "ωB97M-V": 0.86, "spread": "0.16 eV (17%)"}, "reaction_energy_with_the_by_product_in_the_gas_eV": {"r²SCAN+rVV10": 2.64, "rev-vdW-DF2": 2.44, "optB88-vdW": 2.71, "HSE06-D3(BJ)": 2.67, "ωB97M-V": 2.68, "spread": "0.27 eV (10%)"}, "vibrations": "calculated", "log10_rate_per_molecule_per_second": {"r²SCAN+rVV10": [-11.4, -5.6, -1.7], "rev-vdW-DF2": [-9.0, -3.6, 0.0], "optB88-vdW": [-12.2, -6.2, -2.2], "HSE06-D3(BJ)": [-11.7, -5.9, -1.9], "ωB97M-V": [-11.9, -6.0, -2.0], "spread": [3.2, 2.6, 2.2]}}, "loss_by_H₂O": {"equation": "C₄H₁₂NOSi* + H₂O → C₄H₁₃NOSi + OH*", "note": "In r²SCAN+rVV10 its top is crossed far faster than this, and the rate is set by the escape of what leaves.", "reaction_energy_with_the_by_product_adsorbed_eV": {"r²SCAN+rVV10": -0.1, "rev-vdW-DF2": -0.01, "optB88-vdW": -0.12, "HSE06-D3(BJ)": -0.01, "ωB97M-V": -0.11, "spread": "0.11 eV (110%)"}, "reaction_energy_with_the_by_product_in_the_gas_eV": {"r²SCAN+rVV10": 0.99, "rev-vdW-DF2": 0.94, "optB88-vdW": 1.13, "HSE06-D3(BJ)": 1.14, "ωB97M-V": 1.01, "spread": "0.20 eV (20%)"}, "vibrations": "calculated", "log10_rate_per_molecule_per_second": {"r²SCAN+rVV10": [-3.0, -0.9, 0.6], "rev-vdW-DF2": [-2.5, -0.4, 0.9], "optB88-vdW": [-4.8, -2.3, -0.6], "HSE06-D3(BJ)": [-4.9, -2.4, -0.7], "ωB97M-V": [-3.3, -1.1, 0.4], "spread": [2.4, 2.0, 1.6]}}}}, "precursor_on_a_full_layer": {"oxidised Mo": {"note": "These take the layer as given, though r²SCAN+rVV10 doesn't show it to stay at 150 or 250 or 350 °C.", "cell": "1.46 nm², with 156 atoms in the slab and its layer, 1×1 k-points and a cutoff of 540 eV", "doubts": ["Some of these results are doubtful; see the notes after them."], "not_searched": ["The products of scission of its Hf–NMe₂ bond didn't keep their bonds as DFT relaxed them."], "whole_molecule": {"held_by": "bonding of its N to the face's Mo and bonding of its Hf to the face's O", "shortest_distances_Å": {"its Hf to the face's O": 2.24, "its N to the face's Mo": 2.16}, "height_of_its_Hf_above_the_undisturbed_layer's_highest_heavy_atom_Å": -0.5, "bader_charge_of_the_bound_molecule_e": 0.31, "binding_energy_eV": {"r²SCAN+rVV10": -1.27, "rev-vdW-DF2": -0.92, "optB88-vdW": -1.46, "HSE06-D3(BJ)": -1.21, "spread": "0.54 eV (43%)"}, "vibrations": "estimated", "desorption": {"log10_prefactor_per_second_at_250_C": 23.0, "log10_rate_constant_per_second": {"r²SCAN+rVV10": [9.1, 11.8, "at once"], "rev-vdW-DF2": ["at once", "at once", "at once"], "optB88-vdW": [6.8, 9.9, 12.0], "HSE06-D3(BJ)": [9.8, 12.3, "at once"]}}}, "other_reactions": [{"equation": "O–[C₄H₁₂NSi]* + Hf(NMe₂)₄ → O–Hf(NMe₂)₃* + [C₄H₁₂NSi]NMe₂, where the inhibitor's group is in square brackets", "doubts": ["Some of these results are doubtful; see the notes after them."], "notes_on_the_results": {"doubts": ["Its saddle wasn't followed down to the reactants and the products.", "Other bonds changed too, or an inhibitor was pushed up, and the energies include that."]}}, {"equation": "Hf(NMe₂)₄ → its products* (H–N formed)", "doubts": ["Some of these results are doubtful; see the notes after them."], "notes_on_the_results": {"doubts": ["No barrier was found.", "At 250 °C its product mostly falls back.", "That nothing hinders its way from the gas is the learned potential's finding alone.", "Other bonds changed too, or an inhibitor was pushed up, and the energies include that."]}}], "notes_on_the_results": {"doubts": ["Other bonds changed too, or an inhibitor was pushed up, and the energies include that.", "D3's coefficients for Mo switch near these structures, by a step of about 0.17 eV for each such atom, so HSE06-D3(BJ)'s values are less sure."]}}, "HfO₂": {"cell": "1.19 nm², with 139 atoms in the slab and its layer, 1×1 k-points and a cutoff of 540 eV", "not_searched": ["The clean face's reaction Hf(NMe₂)₄ → Hf(NMe₂)₃* + NMe₂* wasn't searched here."], "whole_molecule": {"held_by": "no bond or hydrogen bond, going by distances", "shortest_distances_Å": {"its Hf to an inhibitor's H": 3.09}, "height_of_its_Hf_above_the_undisturbed_layer's_highest_heavy_atom_Å": 0.4, "bader_charge_of_the_bound_molecule_e": 0.01, "binding_energy_eV": {"r²SCAN+rVV10": -0.91, "rev-vdW-DF2": -0.74, "optB88-vdW": -1.16, "HSE06-D3(BJ)": -1.03, "ωB97M-V": -1.04, "spread": "0.42 eV (46%)"}, "vibrations": "estimated", "desorption": {"log10_prefactor_per_second_at_250_C": 19.1, "log10_rate_constant_per_second": {"r²SCAN+rVV10": [9.6, 11.4, 12.7], "rev-vdW-DF2": [11.6, 13.0, "at once"], "optB88-vdW": [6.6, 9.0, 10.6], "HSE06-D3(BJ)": [8.2, 10.3, 11.7], "ωB97M-V": [8.0, 10.1, 11.6], "spread": [5.0, 4.0, null]}}}, "other_reactions": [{"equation": "Hf(NMe₂)₄ → HfC₈H₂₄N₄(H)*, with what it took from the face in brackets", "doubts": ["Some of these results are doubtful; see the notes after them."], "notes_on_the_results": {"doubts": ["At 250 °C its product mostly falls back.", "Its product has a HfC₈H₂₅N₄ with no bond to the face or the layer. Whether that would stay wasn't calculated."]}}, {"equation": "O–[C₄H₁₂NSi]* + Hf(NMe₂)₄ → O–Hf(NMe₂)₃* + [C₄H₁₂NSi]NMe₂, where the inhibitor's group is in square brackets", "doubts": ["Some of these results are doubtful; see the notes after them."], "notes_on_the_results": {"doubts": ["Its saddle wasn't followed down to the reactants and the products.", "Other bonds changed too, or an inhibitor was pushed up, and the energies include that."]}}]}}, "precursor_on_a_layer_with_one_molecule_missing": {"oxidised Mo": {"note": "These take the layer as given, though r²SCAN+rVV10 doesn't show it to stay at 150 or 250 or 350 °C.", "cell": "1.46 nm², with 139 atoms in the slab and its layer, 1×1 k-points and a cutoff of 540 eV", "doubts": ["Some of these results are doubtful; see the notes after them."], "whole_molecule": {"held_by": "bonding of its Hf to the face's O", "shortest_distances_Å": {"its Hf to the face's O": 2.14}, "height_of_its_Hf_above_the_undisturbed_layer's_highest_heavy_atom_Å": -0.3, "bader_charge_of_the_bound_molecule_e": 0.88, "binding_energy_eV": {"r²SCAN+rVV10": -2.11, "rev-vdW-DF2": -1.61, "optB88-vdW": -2.13, "HSE06-D3(BJ)": -1.97, "spread": "0.52 eV (25%)"}, "vibrations": "estimated", "desorption": {"log10_prefactor_per_second_at_250_C": 20.7, "log10_rate_constant_per_second": {"r²SCAN+rVV10": [-3.3, 1.3, 4.4], "rev-vdW-DF2": [2.7, 6.1, 8.5], "optB88-vdW": [-3.6, 1.1, 4.2], "HSE06-D3(BJ)": [-1.6, 2.7, 5.6], "spread": [6.3, 5.0, 4.3]}}}, "other_reactions": [{"equation": "Hf(NMe₂)₄ → Hf(NMe₂)₃* + NMe₂*", "doubts": ["Some of these results are doubtful; see the notes after them."], "notes_on_the_results": {"doubts": ["Its top is a constrained structure, and no saddle.", "At 250 °C its product mostly falls back.", "No top was located before its product, and none is given. A constrained structure beyond that product stands in for one in its rates, which would be about the same without it."]}}], "notes_on_the_results": {"doubts": ["D3's coefficients for Mo switch near these structures, by a step of about 0.17 eV for each such atom, so HSE06-D3(BJ)'s values are less sure."]}}, "HfO₂": {"cell": "1.19 nm², with 122 atoms in the slab and its layer, 1×1 k-points and a cutoff of 540 eV", "not_searched": ["The clean face's reaction Hf(NMe₂)₄ → Hf(NMe₂)₃* + NMe₂* wasn't searched here."], "whole_molecule": {"held_by": "hydrogen bonding of its N to the face's H", "shortest_distances_Å": {"its N to the face's H": 1.82}, "height_of_its_Hf_above_the_undisturbed_layer's_highest_heavy_atom_Å": -1.7, "bader_charge_of_the_bound_molecule_e": 0.08, "binding_energy_eV": {"r²SCAN+rVV10": -1.45, "rev-vdW-DF2": -1.22, "optB88-vdW": -1.71, "HSE06-D3(BJ)": -1.71, "ωB97M-V": -1.49, "spread": "0.49 eV (34%)"}, "vibrations": "estimated", "desorption": {"log10_prefactor_per_second_at_250_C": 19.1, "log10_rate_constant_per_second": {"r²SCAN+rVV10": [3.1, 6.2, 8.2], "rev-vdW-DF2": [5.9, 8.4, 10.1], "optB88-vdW": [0.1, 3.7, 6.2], "HSE06-D3(BJ)": [0.0, 3.7, 6.1], "ωB97M-V": [2.7, 5.8, 7.9], "spread": [5.9, 4.7, 4.0]}}}, "fastest_reaction_by_r²SCAN+rVV10_at_250_C": {"equation": "O–H* + Hf(NMe₂)₄ → O–Hf(NMe₂)₃* + HNMe₂", "doubts": ["Some of these results are doubtful; see the notes after them."], "sort": "exchange of its NMe₂ with the face's O–H", "lengths_at_its_top_Å": {"O–H, parting": 1.16, "H–N, forming": 1.38, "Hf–O, forming": 2.03}, "reaction_energy_with_the_by_product_in_the_gas_eV": {"r²SCAN+rVV10": -1.95, "rev-vdW-DF2": -1.66, "optB88-vdW": -2.05, "HSE06-D3(BJ)": -2.17, "ωB97M-V": -2.04, "spread": "0.51 eV (26%)"}, "vibrations": "estimated", "log10_prefactor_per_second_at_250_C": 8.1, "notes_on_the_results": {"doubts": ["Other bonds changed too, or an inhibitor was pushed up, and the energies include that."]}}, "other_reactions": [{"equation": "Hf(NMe₂)₄ → HfC₈H₂₄N₄(H)*, with what it took from the face in brackets, where the product has changes beyond this equation (1 more N–H bond formed with the surface's H)", "doubts": ["Some of these results are doubtful; see the notes after them."], "notes_on_the_results": {"doubts": ["Other bonds changed too, or an inhibitor was pushed up, and the energies include that."]}}, {"doubts": ["Its top is a structure with a sum of its reacting bonds' lengths held where, in DFT's own scan along that, the force on its spring changed sign.", "Some of these results are doubtful; see the notes after them."], "r²SCAN+rVV10": {"reaction_energy_with_the_by_product_in_the_gas_eV": -0.28}, "notes_on_the_results": {"doubts": ["Its top is a constrained structure, and no saddle.", "Other bonds changed too, or an inhibitor was pushed up, and the energies include that."]}}, {"equation": "Hf(NMe₂)₄ → its products* (H–N formed)", "doubts": ["Some of these results are doubtful; see the notes after them."], "notes_on_the_results": {"doubts": ["No barrier was found.", "At 250 °C its product mostly falls back.", "That nothing hinders its way from the gas is the learned potential's finding alone.", "Other bonds changed too, or an inhibitor was pushed up, and the energies include that."]}}]}}, "comparison": {"about": "These are calculated steps on ideal slabs, and no forecast of whether or where a film grows, even where the methods agree. A rule that we built on such steps called 22 of 50 published cases of selective deposition rightly (44%), where always saying “no selectivity” gets 25. What follows comes from the same states as the rates above. The precursor's uptake is how often an empty site gains it for at least a second. Where the bound molecule stays that long, every collision is assumed to count, less any that a calculated saddle before that state turns back. Otherwise it's the collisions times the chance of its likeliest reaction that leaves its central atom there. It has a range where a product can fall back or carry that atom off, or where the whole molecule, if it ignored its neighbours, would fill most sites but leaves within a second, as the further step that uses that state up takes a second or no time. Where r²SCAN+rVV10 has a by-product leave within that second, its calculated exit is the further step, and gives no range. By our own criterion the inhibitor stays where a lone molecule takes the layer's form within 100 s at 100 Pa, and then can't return to the gas within a second. A form that loses an H to a metal, or an acidic one to a bare metallic nitride's N or a metal's adsorbed O (whose hop to the metal is assumed), stays instead unless it's over 0.2 eV uphill in free energy, with that H adsorbed or gone as H₂ at 0.1 Pa, and always where we lack the H's energy. The layer is then taken to be complete, unless heat removes one of its molecules, or takes one over the top of a scission on a metal (other than a β hydrogen's), within a second, which may only thin it, and the precursor then has no rate. Nor has it where a form that wouldn't last crosses such a top, or loses one of two fragments other than H, sooner than it returns to the gas. Otherwise, where no form stays the surface is taken to be clean, though a few molecules may still break there, and where only another form does, whose layer wasn't calculated, the precursor has no rate. A layer is full by our own cut-off on what a further molecule gains, and a missing molecule's site is as it was before the inhibitor came. Further bonds, cross-links and reactions of a molecule's leftover ligands are left out, and only a few sorts of loss were searched. A form that has given off a by-product is assumed not to return, though on a hydroxylated oxide it might, by taking a neighbouring OH's proton.", "the_inhibitor's_fate": {"HfO₂": {"r²SCAN+rVV10": ["stays", "stays", "stays"], "rev-vdW-DF2": ["stays", "stays", "stays"], "optB88-vdW": ["stays", "stays", "stays"], "HSE06-D3(BJ)": ["stays", "stays", "stays"], "ωB97M-V": ["stays", "stays", "stays"]}}, "log10_of_the_precursor's_uptake_on_oxidised Mo_over_that_on_HfO₂": {"without the inhibitor": {"r²SCAN+rVV10": [0.0, 0.0, 0.0], "rev-vdW-DF2": [0.0, 0.0, 0.2], "optB88-vdW": [0.0, 0.0, 0.0], "HSE06-D3(BJ)": [0.0, 0.0, 0.0], "spread": [0.0, 0.0, 0.2]}}, "at_250_C": {"the inhibitor": "By r²SCAN+rVV10, on oxidised Mo the inhibitor has no known fate, and on HfO₂ it stays. On HfO₂ H₂O removes a better-held molecule of the layer in about 10^1 s (C₄H₁₂NOSi* + H₂O → C₄H₁₃NOSi + OH*, +1.0 eV). What that leaves can differ from the calculated gap. On HfO₂ one more molecule would still lower the free energy, by about 0.7 eV, so a real layer may be denser, and may block better. On HfO₂ each of its molecules keeps a reactive group on its Si, whose further reactions are left out. The film's own surface is like HfO₂, so in this model further doses of the inhibitor would fare on the film as they do there.", "without the inhibitor": "By r²SCAN+rVV10, on oxidised Mo the precursor is taken up by reacting (O–H* + Hf(NMe₂)₄ → O–Hf(NMe₂)₃* + HNMe₂), at about 10^4 s⁻¹. On oxidised Mo DFT didn't search for a barrier on the way to that path's start, so the rate may be too high. On HfO₂ the precursor is taken up by reacting (O–H* + Hf(NMe₂)₄ → O–Hf(NMe₂)₃* + HNMe₂), at about 10^4 s⁻¹. Its calculated uptake is within tenfold on the two by all 4 methods. It's over 1 s⁻¹ on both by all 4 methods."}}, "run_times": {"about": "Measured hours of all the calculations that this pair draws on, most of which other records share. A card is a GPU.", "programs": ["dft", "dft", "PET-MAD-S 1.6.0", "dft-python", "simple-dftd3 1.7"], "r²SCAN+rVV10": {"core_hours": 2574.58}, "rev-vdW-DF2": {"core_hours": 68.52}, "optB88-vdW": {"core_hours": 80.18}, "HSE06-D3(BJ)": {"core_hours": 259.99, "card_hours": 0.36}, "ωB97M-V": {"core_hours": 199.35, "card_hours": 0.7}, "searches, and other runs": {"core_hours": 894.41, "card_hours": 0.52}}}